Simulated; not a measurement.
{"formula": "VMoRu2", "space_group": "P4/mmm", "property": "Mössbauer parameters", "of": {"nucleus": "99Ru"}, "method": {"name": "r²SCAN", "program": "dft", "known_error": "In our tests its isomer shifts missed 11 measured ones by 0.06 mm/s on average, of a range of 1.9."}, "notes": ["The parameters are for atoms at rest. Velocities are for the γ ray of 89.4 keV. The coupling is eQVzz, for the excited level's tabulated quadrupole moment Q of +231 mb (Stone, IAEA, INDC(NDS)-0833, 2021).", "The isomer shift is against Ru metal, from the density at the nucleus by a straight line that is fitted to the measured shifts of 11 sites. Four of those are complex ions, which we calculated in salts of our own choice. We haven't compared this nucleus's calculated couplings with measured ones."], "structure": {"cell": {"a": 2.875, "c": 6.796}, "sites": [["V", "1a", 0, 0, 0], ["Mo", "1b", 0, 0, 0.5], ["Ru", "2h", 0.5, 0.5, 0.2182]], "relaxed_in": "r²SCAN", "starting_structure": "a calculated one from the Alexandria database"}, "values": {"sites": {"Ru": {"isomer_shift_mm_per_s": 0.08, "quadrupole_coupling_mm_per_s": -0.01, "Vzz_1e21_V_per_m2": -0.125, "asymmetry": 0, "Vzz_axis": "along c"}}}, "ground_state": {"method": "r²SCAN", "program": "dft", "energy_above_hull_meV_per_atom": 80, "magnetic_order": "none"}, "notes_on_the_results": {"notes": ["By Löwdin's projections, Ru's d orbitals hold 7.30 electrons, and dxy + dx²−y² − (dxz + dyz)/2 − dz² is −0.01, with z along the axis of Vzz. These counts move charge from anions to cations, so they compare only between sites with like neighbours, and to about 0.03 electron. A positive imbalance makes Vzz more positive, but uneven p orbitals, which aren't counted, often outweigh it."]}, "run_times": {"this_property": ["r²SCAN single point with electric field gradients (4 atoms, 17,600 k-points): 18 s on 16 vCPUs (AMD EPYC).", "r²SCAN single point with electric field gradients (4 atoms, 7,056 k-points): 18 s on 4 vCPUs (AMD EPYC).", "r²SCAN single point (4 atoms, 3,584 k-points): 30 s on 4 vCPUs (Intel Xeon).", "Together these used 8.0 vCPU-minutes."]}}